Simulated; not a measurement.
{"formula": "AgRuO4", "space_group": "P-1", "property": "magnetic ordering temperature, exchange couplings and magnons", "method": {"name": "r²SCAN linear response, with a classical Monte Carlo", "program": "The DFT code and UppASD 6.0.2", "known_error": "On insulators it came within a fifth of the measured ordering temperature for 10 of 16 in our first test, but within a quarter for only 3 of 11 in a second, where it gave 0.5 to 5 times the measured one."}, "notes": ["The spins are turned slightly, with all the electrons free to relax, and the energy is mapped on E = −Σ J e·e over pairs of unit vectors, so a positive J favours parallel spins.", "The magnons are from linear spin-wave theory without anisotropy.", "The response is on a k-mesh of 180 points, with 132 empty bands and a smearing of 0.05 eV.", "Moments on 4d and 5d elements, here Ru, often shrink when they're turned far, which this model leaves out. Of the insulators on which we first tested this response against measurement, only one had such spins.", "The Curie–Weiss temperature is much rougher than an ordering temperature, and can have the wrong sign where couplings compete.", "A coupling's neighbours are the number of such pairs that an atom of its first site has, on average.", "With the same couplings, quantum spins S would have mean-field and Curie–Weiss temperatures (S + 1)/S times as large as these classical ones.", "An element's sites are numbered as they come in the structure.", "The remaining notes are on the crystal's structure and ground state.", "r²SCAN can choose the wrong magnetic order, or give one to a crystal that really has none."], "caution": "Some of these results are doubtful; see the notes after them.", "structure": {"cell": {"a": 4.906, "b": 5.379, "c": 6.427, "alpha": 68.25, "beta": 74.35, "gamma": 88.49}, "sites": [["Ag", "2i", 0.146, 0.3538, 0.296], ["Ru", "2i", 0.2961, 0.0986, 0.832], ["O", "2i", -0.0021, 0.1627, 0.0928], ["O", "2i", 0.1991, 0.3788, 0.6229], ["O", "2i", 0.4252, 0.7666, 0.0898], ["O", "2i", 0.4381, -0.0006, 0.4131]], "relaxed_in": "r²SCAN", "starting_structure": "a calculated one from the Alexandria database"}, "values": {"neel_temperature_K": 199, "mean_field_temperature_K": 293, "curie_weiss_temperature_K": -220, "model_keeps_the_order": true, "magnon_bandwidth_meV": 147, "fastest_magnon_speed_km_per_s": 81, "slowest_magnon_speed_km_per_s": 21, "mean_spins_with_what_they_induce_μB": {"Ru": 1.16}, "chief_couplings": [{"pair": "Ru–Ru", "distance_Å": 3.05, "neighbours": 1, "spins": "opposed", "J_meV": -8.8}, {"pair": "Ru–Ru", "distance_Å": 3.21, "neighbours": 1, "spins": "opposed", "J_meV": -22.8}, {"pair": "Ru–Ru", "distance_Å": 4.69, "neighbours": 1, "spins": "opposed", "J_meV": -17.5}, {"pair": "Ru–Ru", "distance_Å": 6.14, "neighbours": 1, "spins": "opposed", "J_meV": -13.4}, {"pair": "Ru–Ru", "distance_Å": 7.18, "neighbours": 2, "spins": "parallel", "J_meV": 2.0}, {"pair": "Ru–Ru", "distance_Å": 9.18, "neighbours": 2, "spins": "parallel", "J_meV": 3.7}]}, "ground_state": {"method": "r²SCAN", "program": "dft", "energy_above_hull_meV_per_atom": 49, "magnetic_order": "antiferromagnetic"}, "notes_on_the_results": {"notes": ["In this calculation it is an insulator, with a gap of 0.41 eV. That is judged on a k-mesh, between whose points so narrow a gap may close. The moments on O2 (0.15 μB) and O3 (0.19 μB) count as induced, and not as spins.", "All of one atom's couplings add up to: Ru +75.7 meV. In such a sum each counts as positive where it favours this order. The model fades them out between 7 and 14 Å, and each sum is of the faded ones, though the chief couplings are given whole. In the model, parallel spins lie 66 meV per spin above this order, with the structure held.", "In the model this order is stable against every small turn, so no spiral, canting or other order lies lower.", "The remaining notes are on the crystal's structure and ground state.", "Another structure of this formula, one from the Materials Project in space group I4_1/a, lies 32 meV per atom below the crystal.", "Without a U, the gap in r²SCAN of a compound with moments on an open d shell can be several times too narrow.", "The ground state leaves out spin–orbit coupling, which is strong on Ru, and can change or remove the moments, and with them the order and any gap."]}, "run_times": {"this_property": ["r²SCAN single point (12 atoms, 112 k-points, spin-polarised, light settings): 11 s on 16 vCPUs (Intel Xeon).", "r²SCAN single point with exchange couplings (12 atoms, 180 k-points, spin-polarised): 9.7 min on 16 vCPUs (Intel Xeon).", "UppASD, classical Heisenberg Monte Carlo temperature scan with the model's ground state and spin waves (2 spins and 147 couplings per cell, supercells of some thousands of spins): 21 s on 16 vCPUs (AMD EPYC).", "Together these used 2.7 vCPU-hours."]}}